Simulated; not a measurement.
{"formula": "Mg2GeO4", "space_group": "Imma", "property": "dielectric response", "method": {"name": "r²SCAN perturbation theory, at 0 K", "program": "dft", "known_error": "In our tests against measurements, in r²SCAN, electronic permittivities of main-group and closed-shell compounds were typically 4% too high (65 crystals), and static ones under 20 were 4% off (85, mostly measured at room temperature)."}, "notes": ["The indices and the reflectance, at normal incidence, hold well below the gap and above the vibrations, and the polarisability is by Clausius and Mossotti's relation. A single permittivity is a mean over directions, and the single index and the reflectance follow from the mean electronic permittivity. The principal indices are listed lowest first, and the birefringence is their spread.", "Tensors have x along a and y in the plane of a and b, and a Born tensor is that of the atom at its site's listed position, with a row for each direction of the field. An element's sites are numbered in the structure's order.", "The listed frequencies are harmonic, at Γ and transverse, with each degenerate set given once. Stability away from Γ wasn't calculated.", "The remaining notes are on the crystal's structure and ground state.", "The gap in r²SCAN is typically 20 to 30% too narrow, by our tests."], "structure": {"cell": {"a": 5.891, "b": 5.871, "c": 8.355}, "sites": [["Mg", "4c", 0.25, 0.25, 0.25], ["Mg", "4e", 0, 0.25, 0.6396], ["Ge", "4a", 0, 0, 0], ["O", "8h", 0, 0.0141, 0.2208], ["O", "8i", 0.2221, 0.25, 0.0007]], "relaxed_in": "r²SCAN", "starting_structure": "a guess, made by putting other elements into another crystal's structure, and relaxing or resizing it with learned potentials"}, "values": {"static_permittivity": 9.33, "electronic_permittivity": 3.17, "ionic_permittivity": 6.15, "refractive_index": 1.78, "principal_refractive_indices": [1.739, 1.777, 1.827], "birefringence": 0.087, "reflectance_below_the_gap": 0.079, "electronic_polarisability_Å3_per_formula_unit": 7.24, "static_permittivity_tensor": [[8.07, 0, 0], [0, 12.8, 0], [0, 0, 7.13]], "electronic_permittivity_tensor": [[3.03, 0, 0], [0, 3.34, 0], [0, 0, 3.16]], "born_charges_e": [{"site": "Mg1", "mean": 1.92, "tensor": [[1.96, 0, 0.48], [0, 1.87, 0], [0.59, 0, 1.92]]}, {"site": "Mg2", "mean": 2.1, "tensor": [[2.29, 0, 0], [0, 1.87, 0], [0, 0, 2.13]]}, {"site": "Ge", "mean": 3.63, "tensor": [[2.87, 0, 0], [0, 4.56, 0.12], [0, 0.14, 3.47]]}, {"site": "O1", "mean": -1.83, "tensor": [[-1.54, 0, 0], [0, -1.81, 0.01], [0, 0.04, -2.15]]}, {"site": "O2", "mean": -1.99, "tensor": [[-2.02, 0, 0.08], [0, -2.34, 0], [0.05, 0, -1.61]]}], "infrared_active_frequencies_cm-1": [185, 208, 226, 258, 259, 315, 368, 413, 435, 440, 471, 475, 479, 518, 524, 556, 579, 608, 658, 699], "permittivity_that_each_adds": [0.65, 0.04, 0.3, 0.05, 0.42, 0.05, 1.95, 0.44, 0.4, 0.07, 0.48, 0.02, 0.51, 0.01, 0.16, 0.19, 0.06, 0.19, 0.07, 0.08], "other_optical_frequencies_cm-1": [155, 286, 287, 293, 294, 332, 336, 370, 375, 417, 421, 475, 538, 545, 549, 579, 612, 668, 713], "highest_polar_longitudinal_frequency_cm-1": 797}, "measured": ["Measured on Mg2GeO4 (Fd-3m): highest zone-centre phonon 777 cm⁻¹ (powder, Raman).", "Measured on Mg2GeO4 (Fd-3m): refractive index 1.769 (powder, at 589 nm, grain immersion in white light).", "Measured on Mg2GeO4 (spinel, Fd-3m): refractive index 1.768 (at 589 nm)."], "ground_state": {"method": "r²SCAN", "program": "dft", "energy_above_hull_meV_per_atom": 52, "magnetic_order": "none"}, "notes_on_the_results": {"notes": ["Of the 6.15 that the ions add to the mean permittivity, 1.95 comes from the vibration at 368 cm⁻¹ (kinetic energy 75% O and 20% Mg), 0.65 from that at 185 cm⁻¹ (65% Ge, 19% Mg and 15% O) and 0.51 from that at 479 cm⁻¹ (54% O, 29% Mg and 17% Ge). The polar vibrations' mean frequency, weighted by what each adds and taken over inverse squares, is 321 cm⁻¹.", "The lowest optical vibration's kinetic energy is 89% Ge, and the highest one's 99% O.", "The structure's symmetry forbids piezoelectricity.", "The remaining notes are on the crystal's structure and ground state.", "The crystal lies 52 meV per atom above another structure of this formula, a measured one (COD 9010486) in space group Fd-3m."]}, "run_times": {"this_property": ["r²SCAN DFPT Γ-point phonons, permittivity and Born charges with their ground state (14 atoms, 72 k-points, further k-points of its own for the field's response): 20 s on 16 vCPUs (AMD EPYC)."]}}